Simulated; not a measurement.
{"fragment": "SiH2Br2", "formula": "SiH2Br2", "face": "NbSi₂(10-12)", "about": "Part of a network of reactions for the thermal atomic layer deposition of NbSi2 on itself. The slab was cut from the crystal at rev-vdW-DF2's lattice (a = 4.810, c = 6.607 Å), and is 7.6 Å thick, with its lowest 52% of atoms held and Si outermost. In rev-vdW-DF2 it had the lowest surface energy, by only 1 to 3%, of 24 endings of 6 low-index faces that aren't polar, each in its smallest cell, at chemical potentials midway between those of the film's equilibria with its two neighbouring solids. In rev-vdW-DF2's tests of this slab with Cl, CO and an adatom, a finer k-mesh than the energies' moved an energy of adsorption by up to 0.006 eV (0.5%), a wider cell (where the site was the same) by 0.01 eV (1.0%), and more held layers by 0.03 eV (2.5%), where the percentages are of those energies' mean size.", "method": "Plane-wave PAW DFT. rev-vdW-DF2 made the structures and vibrations, from starts that learned potentials proposed, and r²SCAN+rVV10, optB88-vdW and RPBE are single points on those structures. optB88-vdW is close kin to rev-vdW-DF2, so their agreement shows little, and RPBE has no dispersion, so it binds large fragments too weakly. A star marks what is adsorbed. Each fragment is alone in its cell on a clean face, where a film that grows is crowded and rough. Energies are electronic, with no zero-point energy unless they say so. The slab is Nb27Si60, with its lowest 45 atoms held, in a cell of 1.53 nm² by 25 Å, with a dipole correction. Its k-mesh is 2×2 shifted for structures and 3×3 shifted for energies, which are extrapolated from a Gaussian smearing of 0.2 eV. Each energy had a search for lower electronic states. rev-vdW-DF2's also tested for a magnet, and the other methods have spin only where it found one. Free molecules and solids were relaxed in rev-vdW-DF2 too, in cells and meshes of their own, and each method has one cutoff for them and the slab. Atoms count as bonded within 1.22 times the sum of their covalent radii plus 0.1 Å, and hollows of different stacking aren't told apart. Wavenumbers are with the slab held still, so by the reduced mass the stretch of a bond to one of its atoms is too low, by up to about half where that atom is much the lighter.", "search": "The learned potential PET-MAD relaxed 112 starts, which were made by bringing the free molecule down onto the face, and as that could put its centre on the slab, 48 more that were docked. It then tried 64 changes to the lowest. Another learned potential relaxed 144 more starts. DFT relaxed 4 of the proposed structures.", "known_errors": ["Against 9 binding energies of H, O and small molecules on Ru, Rh and Ir, derived from measurements, the mean absolute error was 0.33 eV (29% of the mean size) in rev-vdW-DF2, 0.49 (43%) in r²SCAN+rVV10, 0.33 (29%) in optB88-vdW and 0.29 (25%) in RPBE. In rev-vdW-DF2, all of them were too strong. RPBE's error is mostly that of NH₃ and two alkanes, which it binds too weakly or not at all. In rev-vdW-DF2, 7 differences between them of over 0.2 eV (0.61 on average) were 25% off, and 100% had the right sign. So rev-vdW-DF2 missed our pass mark (0.2 eV and 25%, with differences under 50% off and 85% right in sign). Trends between faces are barely tested. No measured case had a halogen, a precursor or a large ligand, or was on Mo or a compound.", "A random 75 early fragments were searched again, about three times as hard and from another seed. In rev-vdW-DF2 that found a state over 0.1 eV lower (3% of a mean formation energy) in 6 of them, by at most 0.8 eV. The larger ones among them had had about 50 to 65 starts on PET-MAD, where later ones have 112."], "first_starts_that_became_something_else_on_PET-MAD": {"SiHBr* + Br* + H*": 10, "SiHBr2* + H*": 6}, "adsorption_energy_eV": {"reaction": "SiH2Br2(g) → SiH2Br2*", "rev-vdW-DF2": -1.05, "r²SCAN+rVV10": -1.04, "optB88-vdW": -0.9, "RPBE": -0.08, "range": "0.97 eV, 126% of their mean size (0.15 eV without RPBE)", "signs": "agree"}, "formation_energy_eV": {"reaction": "2 HBr(g) + SiH4(g) → SiH2Br2* + 2 H2(g)", "rev-vdW-DF2": -2.57, "r²SCAN+rVV10": -2.63, "optB88-vdW": -2.47, "RPBE": -1.46, "range": "1.17 eV, 51% of their mean size (0.16 eV without RPBE)", "signs": "agree"}, "desorption": {"about": "Whole, by detailed balance with an ideal gas, assuming that every collision sticks with no barrier, on 15 sites a nm². It may react sooner. The adsorbate's atoms vibrate harmonically on a rigid slab, with imaginary modes and those under 50 cm⁻¹ raised to that, which understates the entropy of what is loosely bound.", "°C": [200, 300, 400], "rev-vdW-DF2_zero_point_change_on_adsorbing_eV": -0.05, "free_energy_of_adsorption_at_10_Pa_eV": {"rev-vdW-DF2": [0.2, 0.46, 0.72], "r²SCAN+rVV10": [0.22, 0.48, 0.74], "optB88-vdW": [0.35, 0.62, 0.87]}, "log10_rate_constant_per_s": {"rev-vdW-DF2": [5.9, 7.8, 9.1], "r²SCAN+rVV10": [6.1, 7.9, 9.2], "optB88-vdW": [7.5, 9.1, 10.2], "range": [1.6, 1.3, 1.1]}, "unbound_at_this_structure_or_too_weakly_bound_for_a_rate_in": ["RPBE"]}, "in_rev-vdW-DF2": {"bonded": "Si to 2 Nb and 1 Si; H to 1 Nb (×2)", "bonds_to_the_slab_Å": {"Si2–Nb(s)": [2.63, 2.71], "Si2–Si(s)": [2.66], "H3–Nb(s)": [1.9], "H4–Nb(s)": [1.93]}, "own_bonds_Å": {"Br1–Si2": 2.31, "Si2–H3": 1.73, "Si2–H4": 1.66, "Si2–Br5": 2.3}, "bader_charge_e": -0.66, "bader_charges_e": {"Br1": -0.6, "Si2": 1.64, "H3": -0.49, "H4": -0.57, "Br5": -0.62}, "work_function_eV": {"clean": 4.98, "with_it": 5.08}, "d_band_centre_of_the_bonded_atoms_when_clean_eV": 0.62, "largest_move_of_a_slab_atom_Å": 0.16, "wavenumbers_cm-1": "32 37 47 86 99 150 194 350 379 508 534 941 1286 1341 1440", "structure_Å": "Br1 0.00 0.00 2.90; Si2 -1.31 -0.96 1.26; H3 -1.90 0.59 0.79; H4 -0.38 -2.34 1.28; Br5 -3.06 -1.63 2.58; Nb(s) -1.59 0.25 -1.05; Nb(s) -0.24 -2.59 -0.63; Si(s) 0.88 -0.18 -0.03"}, "doubts": ["Some of these results are doubtful; see the notes after them."], "notes_on_the_results": {"doubts": ["In DFT 3 of its 4 starts didn't stay whole, and the lowest of those became SiHBr* + Br* + H*, so this minimum may be a high and short-lived one, whose energy is no guide to how strongly the face binds it."]}, "run_times": ["a search for a fragment's poses with the learned potential PET-MAD (92 atoms): 822 s on 16 vCPUs (AMD EPYC).", "relaxations with a learned potential, and not DFT (92 atoms): 15 s on one shared H100.", "rev-vdW-DF2 relaxation of a slab, 5 runs (87 to 92 atoms): 33 to 343 s each on 16 vCPUs (AMD EPYC, Intel Xeon).", "rev-vdW-DF2 single point on a slab, with a search for lower electronic states, 3 runs (87 to 92 atoms): 16 to 320 s each on 16 vCPUs (AMD EPYC).", "r²SCAN+rVV10 single point on a slab, with a search for lower electronic states, 2 runs (87 to 92 atoms): 89 to 120 s each on 16 vCPUs (AMD EPYC).", "optB88-vdW single point on a slab, with a search for lower electronic states, 2 runs (87 to 92 atoms): 48 to 128 s each on 16 vCPUs (AMD EPYC).", "RPBE single point on a slab, with a search for lower electronic states, 2 runs (87 to 92 atoms): 24 to 35 s each on 16 vCPUs (AMD EPYC).", "rev-vdW-DF2 force constants of an adsorbate by finite differences in the DFT code (92 atoms): 294 s on 16 vCPUs (AMD EPYC)."]}